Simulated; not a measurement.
{"formula": "K2ZnSiTe4", "space_group": "I-42m", "property": "electric field gradients and quadrupole couplings", "method": {"name": "r²SCAN+rVV10", "program": "dft", "known_error": "In our tests on 74 crystals, 83 quadrupole couplings of various elements lay typically 10% from the measured ones, and within 25% four times in five, though small ones can be far off."}, "notes": ["The gradients are for atoms at rest. Vzz is the tensor's principal value of largest size. A coupling is the size of eQVzz/h, for the isotope's tabulated quadrupole moment Q (Stone, IAEA, INDC(NDS)-0833, 2021).", "Spin–orbit coupling is left out, which can move the gradients at and beside Te. In our tests it moved some heavy elements' by next to nothing, and Bi's in Bi₂Se₃ by over half.", "The remaining notes are on the crystal's structure and ground state.", "Without spin–orbit coupling, a narrow gap in r²SCAN+rVV10 of a compound of Sb, Te, Hg or Tl can be too wide as well as too narrow.", "With spin–orbit coupling a gap in r²SCAN+rVV10 is usually too narrow, so it needn't be nearer the real one than the gap without."], "structure": {"cell": {"a": 8.49, "c": 6.897}, "sites": [["K", "4c", 0, 0.5, 0], ["Zn", "2a", 0, 0, 0], ["Si", "2b", 0, 0, 0.5], ["Te", "8i", 0.1634, 0.1634, 0.2659]], "relaxed_in": "r²SCAN+rVV10", "starting_structure": "a calculated one, made by putting other elements into a structure from the Materials Project or the Crystallography Open Database and relaxing it with the learned potential PET-OMat"}, "values": {"sites": {"K": {"Vzz_1e21_V_per_m2": 2.02, "asymmetry": 0.3, "isotope": "39K", "quadrupole_coupling_size_MHz": 2.94, "highest_NQR_line_MHz": 1.49}, "Zn": {"Vzz_1e21_V_per_m2": -1.15, "asymmetry": 0.0, "Vzz_axis": "along c", "isotope": "67Zn", "quadrupole_coupling_size_MHz": 3.4, "highest_NQR_line_MHz": 1.02}, "Si": {"Vzz_1e21_V_per_m2": -0.39, "asymmetry": 0.0}, "Te": {"Vzz_1e21_V_per_m2": 44.8, "asymmetry": 0.61}}}, "ground_state": {"method": "r²SCAN+rVV10", "program": "dft", "energy_above_hull_meV_per_atom": 0, "magnetic_order": "none"}, "run_times": {"this_property": ["r²SCAN+rVV10 single point with electric field gradients (8 atoms, 192 k-points): 30 s on 4 vCPUs (Intel Xeon)."]}}